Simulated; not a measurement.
{"formula": "TbRuGe", "space_group": "Pnma", "property": "Bader charges", "method": {"name": "r²SCAN, with Bader's analysis of the density", "program": "our DFT code", "known_error": "In our tests on ten compounds of lanthanides with 4f in the core, our DFT code's charge on the lanthanide was 0.03 to 0.08 e higher than VASP's, and no other element's differed by more."}, "notes": ["A Bader charge is not an oxidation state: in a salt it's usually smaller, and in an alloy it also counts how the atoms share the space.", "Our own script averages the atoms' charges, and gives any maximum of the density on a bond between two like atoms of a non-metal or metalloid to those atoms.", "Electrons between the atoms, as in an electride, count as an atom's unless the density has a maximum there.", "The remaining notes are on the crystal's structure and ground state.", "A real form can lie above another if it is made at high pressure or temperature. DFT can also misrank two forms, as r²SCAN puts rutile above anatase, and hcp Co above bcc.", "Tb is calculated as trivalent, with its 4f electrons held in the core, so their moment and levels are left out. Its PAW file is pslibrary's, regenerated with an added f projector that was set by agreement with VASP."], "caution": "The crystal's structure or ground state is in some doubt; see the notes after the results.", "structure": {"cell": {"a": 7.054, "b": 4.438, "c": 7.155}, "sites": [["Tb", "4c", 0.0178, 0.25, 0.1911], ["Ru", "4c", 0.3471, 0.25, 0.9354], ["Ge", "4c", 0.2002, 0.25, 0.6062]], "relaxed_in": "r²SCAN", "starting_structure": "a calculated one from the Materials Project"}, "values": {"mean_charges_e": {"Tb": 1.48, "Ru": -0.97, "Ge": -0.52}, "mean_basin_volumes_Å3": {"Tb": 16.7, "Ru": 20.8, "Ge": 18.5}}, "ground_state": {"method": "r²SCAN", "program": "our DFT code", "energy_above_hull_meV_per_atom": 51, "magnetic_order_without_4f_moments": "none"}, "notes_on_the_results": {"notes": ["The remaining notes are on the crystal's structure and ground state.", "The crystal lies 51 meV per atom above another structure of this formula, one from Alexandria in space group I4/mmm."]}, "run_times": {"this_property": ["Our DFT code, r²SCAN single point with Bader charges (12 atoms, 400 k-points): 21 s on 16 vCPUs (AMD EPYC)."]}}